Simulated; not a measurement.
{"formula": "Y6BiSb3Se2", "space_group": "C2/m", "property": "electric field gradients and quadrupole couplings", "method": {"name": "r²SCAN+rVV10", "program": "dft", "known_error": "In our tests on 74 crystals, 83 quadrupole couplings of various elements lay typically 10% from the measured ones, and within 25% four times in five, though small ones can be far off."}, "notes": ["The gradients are for atoms at rest. Vzz is the tensor's principal value of largest size. A coupling is the size of eQVzz/h, for the isotope's tabulated quadrupole moment Q (Stone, IAEA, INDC(NDS)-0833, 2021, and for Bi arXiv:2503.19488). A site's number counts its element's sites in the structure's order. The gradients are calculated with harder PAW data than usual, which can change the gradients at elements other than Bi by about a tenth.", "Spin–orbit coupling is left out, which can move the gradients at and beside Bi and Sb. In our tests it moved some heavy elements' by next to nothing, and Bi's in Bi₂Se₃ by over half."], "caution": "Some of these results are doubtful; see the notes after them.", "structure": {"cell": {"a": 18.656, "b": 4.291, "c": 8.577, "beta": 103.11}, "sites": [["Y", "4i", 0.1687, 0, 0.5797], ["Y", "4i", 0.1699, 0, 0.09], ["Y", "4i", 0.4963, 0, 0.7435], ["Bi", "2a", 0, 0, 0], ["Sb", "2c", 0, 0, 0.5], ["Sb", "4i", 0.3351, 0, 0.1685], ["Se", "4i", 0.331, 0, 0.6634]], "relaxed_in": "r²SCAN+rVV10", "starting_structure": "a calculated one from the Alexandria database"}, "values": {"sites": {"Y1": {"Vzz_1e21_V_per_m2": -0.69, "asymmetry": 0.82}, "Y2": {"Vzz_1e21_V_per_m2": -3.97, "asymmetry": 0.11}, "Y3": {"Vzz_1e21_V_per_m2": 3.88, "asymmetry": 0.02}, "Bi": {"Vzz_1e21_V_per_m2": 5.96, "asymmetry": 0.05, "Vzz_axis": "at 71° to its shortest bond (to Y)", "isotope": "209Bi", "quadrupole_coupling_size_MHz": 60.8, "highest_NQR_line_MHz": 10.1}, "Sb1": {"Vzz_1e21_V_per_m2": 3.35, "asymmetry": 0.2, "isotope": "121Sb", "quadrupole_coupling_size_MHz": 44.0, "highest_NQR_line_MHz": 13.1}, "Sb2": {"Vzz_1e21_V_per_m2": 2.23, "asymmetry": 0.82, "isotope": "121Sb", "quadrupole_coupling_size_MHz": 29.3, "highest_NQR_line_MHz": 7.98}, "Se": {"Vzz_1e21_V_per_m2": 2.2, "asymmetry": 0.84}}}, "ground_state": {"method": "r²SCAN+rVV10", "program": "dft", "energy_above_hull_meV_per_atom": 13, "magnetic_order": "none"}, "notes_on_the_results": {"notes": ["At Bi, a coarser mesh of k-points changes the gradient by 9%.", "By Löwdin's projections, Bi's p orbital along the axis of Vzz holds 1.33 electrons, and the two across it 1.32 each on average. These counts move charge from anions to cations, so they compare only between sites with like neighbours, and to about 0.03 electron. In our tests an imbalance of under 0.2 electron followed the gradient poorly.", "At Y1, Y2, Y3, Sb1, Sb2 and Se, a coarser mesh of k-points may change the gradient by up to a quarter, or by 0.04 × 10²¹ V/m² where it is small.", "Where the asymmetry is near 1, Vzz's sign and axis say little."]}, "run_times": {"this_property": ["r²SCAN+rVV10 single point with electric field gradients, 2 runs (12 atoms, 800 eV cutoff): 55 s (288 k-points) and 87 s (648 k-points) on 16 vCPUs (AMD EPYC).", "r²SCAN+rVV10 single point (12 atoms, 288 k-points): 23 s on 16 vCPUs (AMD EPYC).", "Together these used 44 vCPU-minutes."]}}